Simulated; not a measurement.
{"formula": "Sc6ZrIn", "space_group": "P4/mmm", "property": "plasma frequency and Fermi velocity", "method": {"name": "r²SCAN", "program": "The DFT code and BoltzTraP2 26.3.1", "known_error": "In our tests on 28 metals, its plasma frequencies missed the measured ones by 13% in the median and were mostly too high, most of all in the magnets Fe and FeSn, at 1.7 and 2.6 times the measured."}, "notes": ["BoltzTraP2 interpolated the bands from 360 irreducible k-points. The sums over the Fermi surface are at 300 K, without spin–orbit coupling. The plasma frequency is Drude's, unscreened. All electrons are taken to have one mean free path λ, which isn't calculated. Correlations that make electrons heavier are left out.", "These are the figures of the magnetic order that is given, and can change much with that order."], "caution": "The crystal's structure or ground state is in some doubt; see the notes after the results.", "values": {"plasma_frequency_eV": 1.66, "rms_fermi_velocity_1e5_m_per_s": 1.7, "resistivity_times_mean_free_path_1e-16_ohm_m2": 32.0, "lowest_plasma_frequency_eV": 1.6, "highest_plasma_frequency_eV": 1.69, "resistivity_times_mean_free_path_along_best_axis_1e-16_ohm_m2": 31.0, "resistivity_times_mean_free_path_along_worst_axis_1e-16_ohm_m2": 34.3}, "structure": {"cell": {"a": 4.592, "c": 9.037}, "sites": [["Sc", "1a", 0, 0, 0], ["Sc", "1b", 0, 0, 0.5], ["Sc", "4i", 0, 0.5, 0.2498], ["Zr", "1c", 0.5, 0.5, 0], ["In", "1d", 0.5, 0.5, 0.5]], "relaxed_in": "r²SCAN", "starting_structure": "a calculated one from the Alexandria database"}, "ground_state": {"method": "r²SCAN", "program": "dft", "energy_above_hull_meV_per_atom": 52, "magnetic_order": "antiferromagnetic", "kind_of_order_is_decided_in_this_method": false}, "notes_on_the_results": {"notes": ["The plasma frequency is 1.69 eV in the ab plane and 1.60 along c, with a root mean square of 1.66. On their own k-mesh, these sums have 0.88 states per eV and atom at the Fermi level.", "The resistivity times λ is 31.0 × 10⁻¹⁶ Ω m² in the ab plane and 34.3 along c, with a harmonic mean of 32.0.", "The remaining notes are on the crystal's structure and ground state.", "The magnetic order is undecided, since the lowest states are too close to rank with confidence. DFT often gives a metal weak moments that the real one lacks, so this one's may not be real."]}, "run_times": {"this_property": ["r²SCAN single point with band energies, 7 runs (16 atoms, 256 k-points, spin-polarised): from 52 s (bands at 30 k-points) to 1.9 min (bands at 320 k-points) on 16 vCPUs (AMD EPYC), summing to 9.5 min.", "BoltzTraP2, band interpolation and Boltzmann transport, 4 runs (16 atoms, 26 bands): from 5 s (30 irreducible k-points) to 9 s (360 irreducible k-points) on 4 vCPUs (AMD EPYC), summing to 26 s.", "Together these used 2.6 vCPU-hours."]}}